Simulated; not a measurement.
{"formula": "Y6Pt13Ga4", "space_group": "Im-3m", "property": "surface energy and work function", "of": {"face": "(1 1 0)", "terminations": ["Y2Pt3Ga2, with 2 Y at 2.02 Å beneath it as cut", "2 Y, with 4 Pt at 0.14 Å beneath it as cut"]}, "method": {"name": "r²SCAN on a slab", "program": "dft", "known_error": "In our r²SCAN tests, work functions were 0.2 eV too low on average and up to 0.7 (37 faces of 16 crystals), and five elements' mean surface energies within 21% of measurement; compounds' are untested."}, "notes": ["The surface stress is rough: in our test on one face of a metal, it went from 0.8 to 1.9 N/m with the mesh and the thickness.", "The cut breaks 15.7 Y–Pt (2.86 to 3.06 Å), 6.3 Pt–Ga (2.56 Å) and 6.3 Pt–Pt (2.75 Å) bonds per nm², for the two new faces together.", "The slab's two sides differ, so its energy and stress are their means, and any pair of numbers is in the order of the terminations.", "The slab is bare and stoichiometric. A learned potential (PET-OMat) chose its cut and starting positions, from which r²SCAN relaxed it, with its middle held. A reconstruction may have been missed, and no other thickness was tried.", "The values leave out spin–orbit coupling."], "structure": {"cell": {"a": 9.498}, "sites": [["Y", "12e", 0.3009, 0, 0], ["Pt", "2a", 0, 0, 0], ["Pt", "24h", 0, 0.3218, 0.3218], ["Ga", "8c", 0.25, 0.25, 0.25]], "relaxed_in": "r²SCAN", "starting_structure": "a measured one from the Crystallography Open Database", "slab": {"atoms": 46, "thickness_A": 13.4, "surface_cell": {"a": 8.23, "b": 8.23, "gamma": 109.5}}}, "values": {"mean_surface_energy_J_per_m2": 1.53, "work_function_eV": [4.17, 3.63], "mean_tensile_surface_stress_averaged_over_directions_N_per_m": 1.9, "outer_atoms_move_out_from_slab_middle_A": [{"Y": -0.09, "Pt": -0.08, "Ga": 0.15}, {"Y": -0.04}]}, "ground_state": {"method": "r²SCAN", "program": "dft", "energy_above_hull_meV_per_atom": 0, "magnetic_order": "none"}, "run_times": {"this_property": ["The learned potential PET-OMat, first guess at the structure, which DFT may not use (23 atoms): 9 s on 4 vCPUs (AMD EPYC).", "The learned potential PET-OMat, screening and relaxations of candidate slabs, 4 runs: from 65 s (at most 112 atoms, 1 face) to 2.3 min (at most 112 atoms, 5 faces) on 16 vCPUs, summing to 6.0 min.", "r²SCAN relaxation in a fixed cell, 5 runs (cell with vacuum): from 54 s (46 atoms, 25 k-points, 5 steps) to 4.1 min (69 atoms, 15 k-points, 6 steps) on 16 vCPUs (AMD EPYC), summing to 11 min.", "r²SCAN single point, 8 runs: from 54 s (23 atoms, 504 k-points) to 3.5 min (69 atoms, 35 k-points, cell with vacuum) on 16 vCPUs, summing to 16 min.", "Together these used 9.0 vCPU-hours.", "These runs were for 5 cuts of its faces together."]}}